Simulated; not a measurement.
{"formula": "Bi2OSe2", "space_group": "P4/nmm", "property": "a calculation that gave no result", "of": {"calculation": "a search for hops in a learned potential", "settings": {"ion": "O", "by": "interstitial"}}, "method": {"name": "a search for hops in a learned potential, for the crystal as relaxed in r²SCAN+rVV10", "program": "UPET 0.3.1, and the DFT code"}, "notes": ["The remaining notes are on the crystal's structure and ground state.", "The ground state's two gaps alone don't show whether spin–orbit coupling has inverted the bands.", "Without spin–orbit coupling, the gap in r²SCAN+rVV10 of a compound of Pb, Bi or Po can be far wider than the real one, as it is in PbTe and Bi₂Te₃.", "With spin–orbit coupling a gap in r²SCAN+rVV10 is usually too narrow, unless the bands are inverted, so it needn't be nearer the real one than the gap without."], "structure": {"origin_choice": 2, "cell": {"a": 4.04, "c": 14.621}, "sites": [["Bi", "2c", 0.25, 0.25, 0.0835], ["Bi", "2c", 0.25, 0.25, 0.6365], ["O", "2a", 0.75, 0.25, 0], ["Se", "2c", 0.25, 0.25, 0.3999], ["Se", "2c", 0.25, 0.25, 0.8168]], "relaxed_in": "r²SCAN+rVV10", "starting_structure": "a calculated one from the Materials Project"}, "ground_state": {"method": "r²SCAN+rVV10", "program": "dft", "energy_above_hull_meV_per_atom": 32, "magnetic_order": "none"}, "notes_on_the_results": {"notes": ["No barrier is given for interstitial O, since the search in the learned potential failed to reach the saddle of a hop that may decide the barrier, and a second search, in PET-OMat, gave no sound path either. So DFT had no sound path to calculate. The search ran in the learned potential PET-MAD, in a supercell of 80 atoms that repeats every 11.4 Å, with the crystal's lattice held. The interstitial and its saddles were then relaxed again in a cell of 320 atoms (21.8 Å), whose energies are given. The potential has no notion of charge. The interstitial can rest in several forms. Form A is at (0.01, 0.75, 0.17), with 1 Se at 1.80 Å, 2 Bi at 2.41 Å and 1 O at 2.69 Å. Form B, which is 0.26 eV higher, is at (0.09, 0.25, 0.32), with 1 Se at 1.83 Å and 2 Bi at 2.38 Å. Form C, which is 0.35 eV higher, is at (0.14, 0.14, 0.45), with 1 Se at 1.82 Å and 2 Bi at 2.37 to 2.75 Å. Form D, which is 0.51 eV higher, is at (0.03, 0.03, 0.75), with 1 Se at 1.84 Å and 1 Bi at 2.15 Å. Energies are counted from the interstitial's lowest form. The interstitial's lowest hops are one from form B to form B, of 0.89 Å along ⟨110⟩, with its saddle at 0.40 eV; one from form B to form B, of 4.20 Å in the ab plane, at 0.45 eV (0.74 in the smaller cell); one from form A to form A, of 1.51 Å along ⟨110⟩, at 0.47 eV; one from form C to form C, of 0.92 Å along a, at 0.50 eV; one from form A to form D, of 1.59 Å, at 0.57 eV. Of 40 candidate hops, 23 were followed to a saddle. The search dropped 9 of the 40 beforehand, for lying over about 5 eV halfway or for sliding to another resting place. As the potential relaxes them, without DFT, the hops that it followed to a saddle cross the crystal in the ab plane at 0.45 eV, which fails a check and may be far off. That figure doesn't count as a value. Halfway along, and roughly relaxed by the potential in the smaller cell, one hop whose saddle wasn't reached lies at 0.41 eV (though its saddle is probably over 0.54). The search broke down there, so that is no result. Its band had its highest image at 1.83 eV when given up, which is no result either. The search was then repeated with PET-OMat as the potential. As the potential relaxes them, without DFT, the hops that it followed to a saddle cross the crystal in the ab plane at 0.56 eV, which fails a check and may be far off. That figure doesn't count as a value. Halfway along, and roughly relaxed by the potential in the smaller cell, one hop whose saddle wasn't reached lies at 0.60 eV. The search broke down there, so that is no result. Every barrier, place, length and energy here, but the perfect crystal's, comes from structures that the learned potential relaxed and DFT didn't. Fixed settings of the search for hops, unless a run says otherwise: BFGS relaxes the defect's forms to 0.015 eV/Å or for 150 steps, whichever comes first. Each hop is first relaxed halfway along, in up to 5 of the roomiest ways past the atoms in between. Only hops that may bear on a barrier, and a few more, get a band, by one of those ways. Another way gets one only if its middle lies below that band's top, so a lower way can be missed. A band starts with 5 to 9 images between its ends, and has springs of 1 eV/Å² and the improved tangent. FIRE moves it to 0.3 eV/Å or for 25 steps, and then, with its top image climbing and looser limits for the others, to 0.04 eV/Å or for 80 steps. A band that passes a resting place is split there. A top image that hasn't settled is then moved on its own, by BFGS. A hop is given up if its ends relax to other places, if over 0.12 eV/Å is left on its top image, or if an atom jumps over 2.2 Å between images. In a larger cell BFGS relaxes each form and saddle to 0.01 eV/Å or for 110 steps, with a saddle kept from moving along its unstable mode, or along its band if none is found. It counts as lost there if its fastest atom's distance to one of its 4 nearest neighbours changes by over 0.3 Å. Any band still running 120 minutes into the search is stopped, and so is any relaxation at 180 minutes. Fixed settings of the denser bands in PET-MAD: up to 12 hops that still have no saddle, and may decide the easiest path or the barrier that was asked for, get such bands from two starts, and keep the lower. Those have 7 to 35 images between their ends, whatever number the run has set, and springs of 5 eV/Å². FIRE moves them whole for up to 250 steps, and only then do their top images climb, by BFGS. They are given up 220 minutes into the search, and in this potential the search's other two limits on time are 180 minutes longer than usual. Within one search, any second potential only recalculates the energies, with no atom moved, and its figures aren't given here."]}, "run_times": {"this_calculation": ["The learned potential PET-MAD, relaxations and nudged elastic bands for an interstitial's hops, then single points of the smaller cell in PET-OMat (81 atoms, at least 23 paths, minima and saddles relaxed again with 321 atoms): 4.4 h on 16 vCPUs (AMD EPYC).", "The learned potential PET-OMat, relaxations and nudged elastic bands for an interstitial's hops, then single points of the smaller cell in PET-MAD (81 atoms, at least 27 paths, minima and saddles relaxed again with 321 atoms): 2.9 h on 16 vCPUs (Intel Xeon).", "Together these used 117 vCPU-hours."]}}